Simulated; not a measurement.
{"formula": "HfZn2Ga", "space_group": "P4/mmm", "property": "plasma frequency and Fermi velocity", "method": {"name": "r²SCAN", "program": "The DFT code and BoltzTraP2 26.3.1", "known_error": "In our tests on 28 metals, its plasma frequencies missed the measured ones by 13% in the median and were mostly too high, most of all in the magnets Fe and FeSn, at 1.7 and 2.6 times the measured."}, "notes": ["BoltzTraP2 interpolated the bands from 292 irreducible k-points. The sums over the Fermi surface are at 300 K, without spin–orbit coupling. The plasma frequency is Drude's, unscreened. All electrons are taken to have one mean free path λ, which isn't calculated. Correlations that make electrons heavier are left out."], "structure": {"cell": {"a": 3.957, "c": 4.084}, "sites": [["Hf", "1a", 0, 0, 0], ["Zn", "2e", 0, 0.5, 0.5], ["Ga", "1c", 0.5, 0.5, 0]], "relaxed_in": "r²SCAN", "starting_structure": "a calculated one from the Materials Project"}, "values": {"plasma_frequency_eV": 5.38, "rms_fermi_velocity_1e5_m_per_s": 8.22, "resistivity_times_mean_free_path_1e-16_ohm_m2": 14.9, "lowest_plasma_frequency_eV": 4.97, "highest_plasma_frequency_eV": 5.58, "resistivity_times_mean_free_path_along_best_axis_1e-16_ohm_m2": 13.9, "resistivity_times_mean_free_path_along_worst_axis_1e-16_ohm_m2": 17.4}, "ground_state": {"method": "r²SCAN", "program": "dft", "energy_above_hull_meV_per_atom": 0, "magnetic_order": "none"}, "notes_on_the_results": {"notes": ["The plasma frequency is 5.58 eV in the ab plane and 4.97 along c, with a root mean square of 5.38. On their own k-mesh, these sums have 0.26 states per eV and atom at the Fermi level.", "The resistivity times λ is 13.9 × 10⁻¹⁶ Ω m² in the ab plane and 17.4 along c, with a harmonic mean of 14.9."]}, "run_times": {"this_property": ["r²SCAN single point with band energies, 3 runs (4 atoms, 686 k-points): from 13 s (bands at 120 k-points) to 17 s (bands at 320 k-points) on 4 vCPUs (AMD EPYC), summing to 45 s.", "BoltzTraP2, band interpolation and Boltzmann transport, 2 runs (4 atoms, 3 bands): 12 s (120 irreducible k-points) and 12 s (292 irreducible k-points) on 4 vCPUs (AMD EPYC).", "Together these used 4.6 vCPU-minutes."]}}